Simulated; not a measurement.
{"formula": "CuTa2O6", "space_group": "Pmmm", "property": "lattice thermal conductivity", "of": {"temperature_K": 300}, "method": {"name": "the phonons' Boltzmann equation with three-phonon, four-phonon and isotope scattering but none by spins, and wave-like tunnelling between branches, on forces from r²SCAN", "program": "The DFT code, phono3py 4.13 and FourPhonon 1.3, with our own scripts for the force constants", "known_error": "In our test of r²SCAN near 300 K on 44 crystals that are bonded in three dimensions, it lay typically 13% above single crystals' measured values and 50% above polycrystals', and one in ten was off by a factor of 2. None of those was a metal or a magnet, or held hydrogen."}, "notes": ["The crystal is taken as perfectly ordered, and any mixing of its elements on one kind of site, as in a solid solution, would usually lower the conductivity, and greatly if their masses differ widely.", "The conductivity is a mean over directions, for the perfect lattice as it is at 0 K, whether or not that survives to this temperature.", "The force constants were fitted to the forces in 40 randomly displaced supercells, with Born charges found by perturbation theory with PBEsol+U, on the crystal as relaxed in that, with a U of 7 eV on Cu.", "The forces are those of the ferrimagnetic state that was calculated, at 0 K. Heat that the spins carry is left out, and so is their scattering of phonons. That scattering would lower the lattice's part, above all where the spins are disordered. In our test at 300 K, MnF₂, MnO and MnTe, and NiO and Fe₂O₃ with a U, came out at 0.7 to 1.4 times their measured conductivities, but Cr₂O₃ at 3.4 times.", "The strongest bonds set the cubic forces' share, which says little of a loosely held atom.", "The carriers' medians are weighted by the heat that each mode carries, and that of the free path needn't be the product of the other two. These medians follow whichever modes still carry the heat, so more scattering can raise them.", "Branches are counted from the lowest at each wavevector.", "The phonons' mesh has 125 wavevectors, and a listed mode's share of the heat is that of all its equivalent wavevectors together. The modes nearest Γ also stand for the longer waves that the mesh misses, so their shares, and those of the lowest frequencies, depend on the mesh.", "Tunnelling between branches is in the conductivity, and is left out of the shares of the heat and of the medians.", "The grains' walls are taken to scatter every phonon.", "The heat capacity and the diffusivity too are the vibrations' alone.", "Wavevectors q are in the reciprocal axes of the conventional cell.", "The values leave out spin–orbit coupling.", "The remaining notes are on the crystal's structure and ground state.", "r²SCAN can choose the wrong magnetic order, or give one to a crystal that really has none."], "caution": "Some of these results are doubtful; see the notes after them.", "values": {"conductivity_W_per_m_K": 9.6, "conductivity_by_axis_W_per_m_K": null, "isotopically_pure_conductivity_W_per_m_K": 9.7, "conductivity_in_100_nm_grains_W_per_m_K": 6.8, "frequency_below_which_heat_is_carried_in_100_nm_grains_cm-1": {"50%": 79, "90%": 166}, "percent_of_heat_by_the_lowest_three_branches_in_100_nm_grains": 28, "lattice_thermal_diffusivity_mm2_per_s": 3.6, "isochoric_heat_capacity_MJ_per_m3_K": 2.68, "heat_carriers": {"median_free_path_nm": 29, "median_speed_km_per_s": 3.3, "median_lifetime_ps": 8.2, "percent_of_heat_capacity_that_carries_half_the_heat": 2.0}, "frequency_below_which_heat_is_carried_cm-1": {"50%": 75, "90%": 135}, "percent_of_heat_by_frequency_cm-1": {"0 to 40": 16, "40 to 60": 6, "60 to 80": 40, "80 to 100": 18, "100 to 120": 6, "120 to 140": 5, "140 to 160": 1, "160 to 180": 2, "180 to 200": 1, "over 200": 5}, "percent_of_heat_by_branch": {"1": 18, "2": 11, "3": 6, "4": 7, "5": 10, "6": 7, "7 to 108": 41}, "modes_that_carry_the_most_heat": [{"branch": 1, "at": "q = (0, 0, 1/5)", "equivalent_wavevectors": 2, "frequency_cm-1": 23, "speed_km_per_s": 2.4, "lifetime_ps": 150, "percent_of_heat": 2.7}, {"branch": 2, "at": "q = (0, 0, 1/5)", "equivalent_wavevectors": 2, "frequency_cm-1": 24, "speed_km_per_s": 2.3, "lifetime_ps": 140, "percent_of_heat": 2.4}, {"branch": 7, "at": "q = (1/5, 1/5, 0)", "equivalent_wavevectors": 4, "frequency_cm-1": 78, "speed_km_per_s": 5.6, "lifetime_ps": 14, "percent_of_heat": 2.4}, {"branch": 7, "at": "q = (0, 1/5, 0)", "equivalent_wavevectors": 2, "frequency_cm-1": 63, "speed_km_per_s": 6.8, "lifetime_ps": 14, "percent_of_heat": 2.0}, {"branch": 7, "at": "q = (0, 0, 1/5)", "equivalent_wavevectors": 2, "frequency_cm-1": 61, "speed_km_per_s": 6.5, "lifetime_ps": 15, "percent_of_heat": 2.0}, {"branch": 8, "at": "q = (1/5, 0, 0)", "equivalent_wavevectors": 2, "frequency_cm-1": 64, "speed_km_per_s": 6.8, "lifetime_ps": 13, "percent_of_heat": 2.0}, {"branch": 7, "at": "q = (1/5, 0, 1/5)", "equivalent_wavevectors": 4, "frequency_cm-1": 74, "speed_km_per_s": 5.1, "lifetime_ps": 13, "percent_of_heat": 1.9}, {"branch": 1, "at": "q = (1/5, 0, 0)", "equivalent_wavevectors": 2, "frequency_cm-1": 24, "speed_km_per_s": 2.4, "lifetime_ps": 110, "percent_of_heat": 1.9}], "heat_capacity_weighted_anharmonic_linewidth_percent_of_frequency": 1.9, "cubic_forces_at_classical_thermal_displacements_percent_of_harmonic": 15, "four_phonon_percent_of_heat_carrying_phonons_scattering": 8, "tunnelling_percent_of_conductivity": 6}, "structure": {"cell": {"a": 7.483, "b": 7.516, "c": 7.552}, "sites": [["Cu", "1a", 0, 0, 0], ["Cu", "1b", 0.5, 0, 0], ["Cu", "1c", 0, 0, 0.5], ["Cu", "1f", 0.5, 0.5, 0], ["Ta", "8A", 0.2522, 0.255, 0.2535], ["O", "4u", 0, 0.1876, 0.1817], ["O", "4v", 0.5, 0.2874, 0.3104], ["O", "4w", 0.3118, 0, 0.1828], ["O", "4x", 0.1948, 0.5, 0.2932], ["O", "4y", 0.3131, 0.3164, 0], ["O", "4z", 0.1873, 0.1811, 0.5]], "relaxed_in": "r²SCAN", "starting_structure": "a calculated one from the Open Quantum Materials Database"}, "ground_state": {"method": "r²SCAN", "program": "dft", "energy_above_hull_meV_per_atom": 2, "magnetic_order": "ferrimagnetic", "kind_of_order_is_decided_in_this_method": false}, "notes_on_the_results": {"notes": ["The values by direction aren't settled, since the mesh of phonons is too coarse for them.", "The conductivity would be 9% higher without four-phonon scattering, and 3% lower in the relaxation-time approximation.", "Our own correction for the longest sound waves, which phono3py's mesh samples poorly, gives 12% of the conductivity.", "Tunnelling isn't calculated again for the mean values without four-phonon scattering, with one isotope of each element and in grains, but is held at 0.63 W/(m K).", "By the fitted force constants, the lowest optical mode at Γ is 34 cm⁻¹, with 99% of its kinetic energy on Ta; and the lowest mode of the waves that double the cell, at q = (0, 0, 1/2), is 35 cm⁻¹, with 98% of its kinetic energy on Ta. Under 40 cm⁻¹ the fit can be off by tens of cm⁻¹, and can hide a weak instability.", "A separate calculation of its harmonic spectrum, by frozen waves, found no imaginary mode at its own wavevectors.", "The remaining notes are on the crystal's structure and ground state.", "The magnetic order is undecided, since the lowest states are too close to rank with confidence. Its opposed Cu moments are equal, as in an antiferromagnet, and it counts as ferrimagnetic only because no symmetry relates their sites.", "Without a U, the gap in r²SCAN of a compound with moments on an open d shell can be several times too narrow."]}, "run_times": {"this_property": ["Drawing of randomly displaced supercells: 3 s on 4 vCPUs (Intel Xeon).", "r²SCAN single point, 44 runs (spin-polarised): from 51 s (108 atoms, 6 k-points) to 5.3 min (180 atoms, 12 k-points) on 16 vCPUs, summing to 82 min.", "PBEsol+U single point, 2 runs (36 atoms, 3×3×3 k-mesh, spin-polarised): 32 to 55 s each on 4 vCPUs (AMD EPYC).", "PBEsol+U single point (36 atoms, 96 k-points, spin-polarised): 27 s on 16 vCPUs (AMD EPYC).", "PBEsol+U search for the lowest filling of the orbitals (36 atoms, 8 k-points, spin-polarised, light settings): 61 s on 4 vCPUs (AMD EPYC).", "PBEsol+U relaxation (36 atoms, 3×3×3 k-mesh, spin-polarised, 5 steps): 15 s on 16 vCPUs (AMD EPYC).", "PBEsol+U single point with band energies, 2 runs (36 atoms, 96 k-points, spin-polarised): 24 s (bands at 8 k-points) and 39 s (bands at 39 k-points) on 16 vCPUs (AMD EPYC).", "PBEsol+U DFPT permittivity and Born charges with their ground state (36 atoms, 36 k-points, 144-point k-mesh for the field's response in a reduced basis, spin-polarised): 11 min on 16 vCPUs (AMD EPYC).", "phono3py and FourPhonon, phonon Boltzmann transport with three-phonon scattering and randomly sampled four-phonon processes, after a fit of force constants to given forces (36 atoms, 125 three-phonon q-points): 4.5 min on 16 vCPUs (AMD EPYC).", "Together these used 26 vCPU-hours."]}}